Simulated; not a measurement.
{"formula": "SrSi7N10", "space_group": "Pc", "property": "relaxed structure and formation energy", "method": {"name": "r²SCAN", "program": "dft", "known_error": "On compounds other than oxides and halides in our tests, it missed measured formation enthalpies by 0.06 eV per atom and volumes by 1.6% on average. Its competing phases and elements may have used any of our builds. Put on one zero, their energies agreed within 0.13 meV per atom in nine of ten, but about one magnetic run in fifty ended in another state."}, "notes": ["A learned potential took the relaxation's first steps, and DFT finished it. No distortion of lower symmetry was looked for, except any that an order of spins or orbitals brings, so the crystal may be unstable against one.", "The hull is built from a list of measured and predicted phases of these elements, in the same method. Most of those were relaxed by a learned potential and then loosely by DFT, which in a few left the potential's cell as it was.", "A label such as Si1 counts that element's sites, in the structure's order.", "The formation energy is relative to fcc Sr (ferromagnetic in r²SCAN, unlike the real metal; the moments lower that metal by about 8 meV per Sr atom), diamond Si and N₂ molecules.", "Our list of phases has no other structure of this formula, so none was compared.", "The gap in r²SCAN is typically 20 to 30% too narrow, by our tests."], "structure": {"cell": {"a": 6.835, "b": 6.729, "c": 9.61, "beta": 106.11}, "sites": [["Sr", "2a", 0.005, 0.0507, 0.0054], ["Si", "2a", 0.1015, 0.3761, 0.3556], ["Si", "2a", 0.2852, 0.3654, 0.6721], ["Si", "2a", 0.4121, 0.0258, 0.3372], ["Si", "2a", 0.467, 0.3708, 0.9773], ["Si", "2a", 0.5972, 0.0267, 0.649], ["Si", "2a", 0.6548, 0.3805, 0.2811], ["Si", "2a", 0.8419, 0.395, 0.5913], ["N", "2a", 0.0635, 0.3821, 0.532], ["N", "2a", 0.2037, 0.156, 0.3335], ["N", "2a", 0.2471, 0.416, 0.8405], ["N", "2a", 0.3827, 0.1317, 0.6879], ["N", "2a", 0.4524, 0.4619, 0.1411], ["N", "2a", 0.5043, 0.1175, 0.9931], ["N", "2a", 0.6319, 0.1298, 0.3006], ["N", "2a", 0.6644, 0.4986, 0.4406], ["N", "2a", 0.7952, 0.1659, 0.6437], ["N", "2a", 0.872, 0.422, 0.2263]], "relaxed_in": "r²SCAN", "before_relaxation": {"source": "a calculated one from the Materials Project", "space_group": "Pc", "cell": {"a": 6.835, "b": 6.728, "c": 9.609, "beta": 106.15}, "sites": [["Sr", "2a", 0, 0.052, 0], ["Si", "2a", 0.1016, 0.3767, 0.3557], ["Si", "2a", 0.2851, 0.365, 0.6718], ["Si", "2a", 0.412, 0.0261, 0.3368], ["Si", "2a", 0.467, 0.3706, 0.9773], ["Si", "2a", 0.5972, 0.0267, 0.6487], ["Si", "2a", 0.6548, 0.3808, 0.2811], ["Si", "2a", 0.842, 0.395, 0.5913], ["N", "2a", 0.0632, 0.3825, 0.5318], ["N", "2a", 0.2048, 0.157, 0.3342], ["N", "2a", 0.2469, 0.4152, 0.8404], ["N", "2a", 0.3825, 0.1314, 0.6875], ["N", "2a", 0.4522, 0.4619, 0.1411], ["N", "2a", 0.5055, 0.1174, 0.9927], ["N", "2a", 0.6323, 0.1298, 0.3005], ["N", "2a", 0.6643, 0.4986, 0.4406], ["N", "2a", 0.7955, 0.1661, 0.6443], ["N", "2a", 0.872, 0.4223, 0.2264]]}}, "values": {"formation_energy_eV_per_atom": -1.312, "energy_above_hull_meV_per_atom": 16, "cohesive_energy_eV_per_atom": 5.89, "band_gap_eV": 4.55, "gap_is_direct": false, "least_direct_gap_eV": 4.76, "density_g_per_cm3": 3.32, "volume_Å3_per_atom": 11.79, "magnetic_order": "none", "dimensions_of_bonding": 3, "is_polar": true, "nearest_neighbours_Å": {"Si–N": 1.66, "Sr–N": 2.65}, "neighbours": {"Sr": "11 N at 2.65 to 3.57 Å and 6 Si at 3.36 to 3.62 Å [2 more N at 3.77 to 3.84 Å]", "Si1, Si2, Si4, Si6 and Si7": "4 N at 1.68 to 1.78 Å [SiN₄ tetrahedron, angles 102 to 118°]", "Si3 and Si5": "4 N at 1.66 to 1.78 Å and 1 Si at 2.50 Å [SiN₄, with angles of 89 to 124°]", "N1, N4 and N7": "3 Si at 1.70 to 1.78 Å and 1 Sr at 2.94 to 3.01 Å", "N2 and N9": "2 Si at 1.66 to 1.68 Å (139 to 148° apart) and 2 Sr (1 at 2.65 to 2.78 and 1 at 3.15 to 3.46 Å)", "N3, N5 and N8": "3 Si at 1.71 to 1.75 Å", "N6": "3 Si (1 at 1.72 and 2 at 1.75 Å) and 2 Sr at 3.42 and 3.48 Å", "N10": "3 Si (1 at 1.73, 1 at 1.74 and 1 at 1.76 Å) and 1 Sr at 3.56 Å"}, "lowest_mixture_of_other_formulas": [{"formula": "Si3N4", "space_group": "P6_3/m", "share_of_atoms": 0.583, "formation_energy_eV_per_atom": -1.283, "structure_is_from": "the Materials Project"}, {"formula": "Sr2Si5N8", "space_group": "Pmn2_1", "share_of_atoms": 0.417, "formation_energy_eV_per_atom": -1.392, "structure_is_from": "the Materials Project"}], "energy_above_that_mixture_meV_per_atom": 16}, "notes_on_the_results": {"notes": ["Through its 11 N, Sr shares edges with 2 Sr and 11 Si, and corners with 2 Sr and 7 Si. Through its 4 N, each Si shares edges with 0 to 3 Sr and 0 to 1 Si, and corners with 0 to 2 Sr and 5 to 8 Si (Si–N–Si 110 to 148°).", "The relaxed crystal is itself among the listed phases, one from the Materials Project, and the Materials Project or the COD lists a sample in its space group.", "No moments survive from a start with parallel spins.", "The band gap is indirect, from the zone-boundary point k = (0.5, 0.5, 0) to Γ. The least direct gap lies at Γ. Here k is in the reciprocal axes of the conventional cell."]}, "run_times": {"relaxation_and_ground_state": ["The learned potential PET-MAD, first guess at the structure, which DFT may not use (36 atoms): 25 s on 4 vCPUs (Intel Xeon).", "r²SCAN single point, 2 runs (36 atoms): 16 s (24 k-points, spin-polarised) and 16 s (90 k-points) on 16 vCPUs (AMD EPYC).", "r²SCAN relaxation (36 atoms, 24 k-points, 5 steps): 12 s on 16 vCPUs (AMD EPYC).", "r²SCAN single point with band energies, 2 runs (36 atoms, 24 k-points): 16 s (bands at 10 k-points) and 26 s (bands at 64 k-points) on 16 vCPUs (AMD EPYC).", "Together these used 25 vCPU-minutes."]}}